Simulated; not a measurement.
{"formula": "Ba2AuZn3Al4", "space_group": "P-4m2", "property": "orbital make-up of the electronic states", "method": {"name": "r²SCAN, with Löwdin's projections of the states", "program": "our DFT code", "known_error": "In our tests on 61 crystals, our DFT code and VASP agreed within 0.05 eV on a centre and 1 point on a share nine times in ten, but another choice of orbitals often changes a share by 10 to 60% of itself, and typically moves a centre by 0.1 eV, or by 0.3 for an early metal's d and 0.7 for a metal's p."}, "notes": ["Our DFT code projects the states on free atoms' orbitals, made orthogonal by Löwdin's method, and our own script averages over energy, so counts and shares are approximate.", "A shell's centre is the mean energy of the middle 80% of its filled states, over all its element's atoms, and its marks are the means around their 10% and 90% points. Its count includes its share of the bonds, so a formally empty shell has one too.", "In our tests against measurement (in arXiv:1505.05245 and arXiv:2007.11150), r²SCAN put the d states of Zn and Cd 1.6 to 3.2 eV too high.", "Energies are from the Fermi level, and states are counted down to −12 eV, or −17 for Ba 5p, Zn 3d and Al 3p. A shell may have gaps between its marks, so its centre is a mean and needn't be a level. Weight in a distant band can pull a mark far out, and the centre too.", "Densities of states are of both spins, and are converged to about 5%, except beside narrow peaks and in dips. Those at the Fermi level are averaged over about 0.1 eV, so beside a steep edge they take in its tail.", "The rest of the states lies in shells that aren't named, such as most elements' outer s, or in no orbital, as between the atoms. Most metals' empty p shells aren't projected on, so their neighbours' counts and shares take in part of that weight.", "The empty d shell of Ba is projected on for the shares, and not for the counts.", "The d shell of Ba is wide enough to take in part of the neighbours' states, so its weight at the Fermi level can be too high.", "These states are calculated without spin–orbit coupling, which would split Au 5d and Ba 5p."], "structure": {"cell": {"a": 4.517, "c": 11.09}, "sites": [["Ba", "2g", 0, 0.5, 0.2484], ["Au", "1a", 0, 0, 0], ["Zn", "1b", 0.5, 0.5, 0], ["Zn", "2g", 0, 0.5, 0.6297], ["Al", "1c", 0.5, 0.5, 0.5], ["Al", "1d", 0, 0, 0.5], ["Al", "2g", 0, 0.5, 0.8816]], "relaxed_in": "r²SCAN", "starting_structure": "a calculated one from the Alexandria database"}, "values": {"filled_shells": {"Ba 5p": {"electrons_per_atom": 6.0, "centre_eV": -13.26, "lower_mark_eV": -13.4, "upper_mark_eV": -12.3}, "Au 5d": {"electrons_per_atom": 9.6, "centre_eV": -5.15, "lower_mark_eV": -6.0, "upper_mark_eV": -3.9}, "Zn 3d": {"electrons_per_atom": 10.0, "centre_eV": -7.34, "lower_mark_eV": -7.6, "upper_mark_eV": -7.1}, "Al 3p": {"electrons_per_atom": 2.9, "centre_eV": -2.34, "lower_mark_eV": -6.9, "upper_mark_eV": -0.3}}, "states_at_the_fermi_level_per_eV_per_atom": 0.48, "mean_states_per_eV_per_atom_in_ranges_from_the_fermi_level": {"−1.5 to 0 eV": 0.51, "−0.3 to 0 eV": 0.58, "0 to 0.3 eV": 0.45, "0 to 1.5 eV": 0.33}, "shares_at_the_fermi_level_percent": {"Al 3p": 48, "Ba 5d": 31, "Au 5d": 2, "Zn 3d": 1, "the rest": 18}, "states_at_the_fermi_level_per_eV_per_atom_of_its_element": {"Ba 5d": 0.74, "Au 5d": 0.11, "Zn 3d": 0.013, "Al 3p": 0.57}}, "ground_state": {"method": "r²SCAN", "program": "our DFT code", "energy_above_hull_meV_per_atom": 57, "magnetic_order": "none"}, "notes_on_the_results": {"notes": ["Within 1.5 eV of the Fermi level the density of states, per eV and atom and averaged over about 0.1 eV, is highest (0.63) at −0.25 eV. It stays above half of that from −2.12 to +0.78 eV, which reaches beyond those 1.5 eV. Within 1.5 eV of the Fermi level it is lowest (0.15) at the upper end of that range."]}, "run_times": {"this_property": ["Our DFT code, r²SCAN single point with density of states, 2 runs (10 atoms, 256 k-points, 1,350-point k-mesh for the density of states): 26 to 27 s each on 16 vCPUs (AMD EPYC).", "Of these, the runs added for the analysis of the shells (methods run: r²SCAN) used 6.9 vCPU-minutes.", "Of these, the runs added for the analysis of the Fermi level (methods run: r²SCAN) used 7.2 vCPU-minutes.", "A calculation may also rest on runs that weren't added for it."]}}